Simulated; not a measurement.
{"formula": "Li5La5Si4N12", "space_group": "P-4b2", "property": "point defect", "of": {"defect": "Li vacancy", "site": ["Li", "8i", 0.1153, 0.293, 0.1443]}, "method": {"name": "r²SCAN supercell at one k-point, searched from several starting structures in PBEsol, corrected for its size, and set against HSE06's band edges", "program": "VASP 6.6.1, with our DFT code for the band edges and the permittivity, and pydefect 0.10.1 for the correction", "known_error": "This sort of defect wasn't checked systematically, but donors' levels deeper than 0.1 eV were 0.4 eV from measured ones on average, and anion vacancies' 0.6 eV, and localised holes were up to 0.8 eV too deep; formation energies were 0.5 eV off for Schottky and Frenkel pairs, nearly all in halides, and a like calculation of neutral oxygen vacancies was 0.8 eV off."}, "notes": ["The remaining notes are on the crystal's structure and ground state.", "The gap in r²SCAN is typically 20 to 30% too narrow, by our tests."], "caution": "Some of these results are doubtful; see the notes after them.", "values": {"host_band_gap_eV": 3.54, "stable_charges": [0, -1], "further_charges_may_be_stable": true, "transition_levels": [{"charges": "0/-1", "above_valence_band_eV": 0.56, "below_conduction_band_eV": 2.97, "kind": "hole localised at the defect"}], "formation_energy_with_fermi_level_at_valence_band_top_eV": {"0": 1.96, "-1": 2.52}, "formation_energy_with_fermi_level_in_mid_gap_eV": 0.75, "growth_for_these_energies": {"favours_the_defect": "most", "chemical_potentials_from_elements_at_0_K_eV": {"Li": -0.81}, "in_equilibrium_with": ["N₂ gas at 1000 K and 1 bar", "solid La₅Si₃N₉ from the Materials Project", "solid La₃Si₆N₁₁ from the Materials Project"]}, "opposite_growth": {"chemical_potentials_from_elements_at_0_K_eV": {"Li": 0.0}, "in_equilibrium_with": ["solid LaN from our own calculations", "solid Li₂₁Si₅ from the Materials Project", "solid Li₅SiN₃ from our own calculations"], "adds_to_formation_energy_eV": 0.81}, "unpaired_electrons": {"0": 1, "-1": 0}, "capture_of_a_carrier": {"charge_before": 0, "captures": "electron", "zero_phonon_line_eV": 2.98, "relaxation_energy_eV": 0.62, "mean_phonon_energy_meV": 60, "huang_rhys_factor": 10.3, "classical_barrier_to_nonradiative_capture_eV": 2.22, "emission_peak_if_radiative_eV": 2.35, "emission_width_at_300_K_eV": 0.5}}, "structure": {"cell": {"a": 11.043, "c": 5.586}, "sites": [["Li", "2c", 0, 0.5, 0], ["Li", "8i", 0.1153, 0.293, 0.1443], ["La", "2d", 0, 0.5, 0.5], ["La", "8i", 0.1178, 0.8773, 0.2672], ["Si", "8i", 0.1105, 0.7323, 0.7628], ["N", "4g", 0.2128, 0.7128, 0], ["N", "4h", 0.1722, 0.6722, 0.5], ["N", "8i", 0.0301, 0.3325, 0.8051], ["N", "8i", 0.1062, 0.8909, 0.734]], "relaxed_in": "r²SCAN", "starting_structure": "a calculated one from the Materials Project"}, "ground_state": {"method": "r²SCAN", "program": "our DFT code", "energy_above_hull_meV_per_atom": 0, "magnetic_order": "none"}, "notes_on_the_results": {"notes": ["Charges from +1 to −1 were calculated, in a supercell of 104 atoms whose images lie 11.2 Å apart. There, at one mean-value k-point, away from Γ, VASP relaxed eight defect structures with PBEsol, and then, with r²SCAN, the best at each charge that the defect held. A relaxation stops, often at its first step in the second functional, once it is predicted to gain under 4 meV more in the first or 8 meV in the second, and that gain is counted. One that runs out of steps may have up to 50 meV left. The size correction (after Kumagai and Oba) uses a static permittivity of 17.3 to 18.5 by axis. Of two sites it is on the one that is lowest at a charge of −1, by 0.14 eV in PBEsol. Its other charges were started only there, and on another site its levels may differ.", "Aligned by the mean electrostatic potential, HSE06's valence-band top lies 0.54 eV below r²SCAN's, and its conduction-band bottom 0.11 eV above r²SCAN's, whose gap is 2.89 eV with the supercell's settings. Unless it is said below, a deep level stays put while those edges move, so its depth changes by that edge's shift.", "At the level (0/−1) the hole is localised on a single N (one with 2 La, 2 Li and 1 Si neighbours). Its energy is taken from the orbital that it empties, in the distorted cell with that orbital filled, since r²SCAN would spread it out, and moves with the valence-band top from r²SCAN to HSE06. It isn't known whether the defect can turn positive, since no starting structure put a second hole into the first one's distortion.", "At a charge of −1, one Li atom nearby moves 1.1 Å, to lie between two empty sites, and then has 3 N at 1.89 to 2.10 Å. At a charge of 0 the defect has the localised hole. 50% of its orbital is on one N, with 14% on another N and 6% on one La nearby. The first N's bond to Si, of 1.71 Å, lengthens by 0.03 Å, its 2 bonds to Li, of 1.89 to 2.22 Å, change by between −0.02 and +0.09 Å, and its 2 bonds to La, of 2.42 to 2.59 Å, lengthen by between 0.08 and 0.14 Å.", "At a charge of 0 the defect can capture an electron from the conduction-band bottom, which frees 2.98 eV. The atoms then move, by 3.2 amu^½ Å in mass-weighted distance, and give 0.62 eV to phonons, so the emission peaks at 2.35 eV. Of that relaxation, 0.20 eV is the correction for the cell's size, mostly for the ions' polarisation beyond it. The motion and its forces are only those within the cell. By the forces that set off that motion, the phonons' mean energy is 60 meV, and so the Huang–Rhys factor is 10. That makes the band 0.46 eV wide at half its height in the cold, and 0.50 eV at 300 K. The two states' parabolas cross 2.2 eV up, which is the classical barrier to capture without light. Any error in HSE06's gap passes into these energies. Stiff modes rule the phonons' mean energy, so the Huang–Rhys factor is a lower bound. In our tests in GaN, this method's emission peaks were 0.15 to 0.9 eV too low.", "Much of the conduction-band bottom lies on La, whose 4f levels r²SCAN misplaces, so the defect's levels are less sure than usual.", "With the Fermi level at the valence-band top, Si on Li's site and a distant vacancy of Si together cost 5.8 eV less, so there this vacancy may turn into such a pair. By this method a hole also traps itself in the perfect crystal, by perhaps 0.30 eV, so no more than the rest of its depth binds it to the defect.", "N₂ is taken as no richer than at 1000 K and 1 bar, and all else is at 0 K. With the Fermi level less than 1.02 eV below the conduction-band bottom its energy is below zero, so it would form until it had pushed the Fermi level back.", "Only the nearest neighbours are listed, so longer bonds may be left out. HSE06 often makes so wide a gap too narrow, by a few tenths of an eV or, in the widest, by over 2 eV, so levels may lie further from one edge or both than is given, and one just inside the true gap may be missed. The edges' error also passes into the formation energies of charged states, and of those with a shallow or localised carrier."]}, "run_times": {"this_property": ["Our DFT code, r²SCAN single point (52 atoms, 12 k-points): 20 s on 4 vCPUs (Intel Xeon).", "Our DFT code, HSE06 single point with band energies (52 atoms, 12 k-points, bands at 2 k-points): 3.7 min on 32 vCPUs (Intel Xeon).", "Our DFT code, r²SCAN single point with band energies (52 atoms, 32 k-points, bands at 4 k-points): 20 s on 16 vCPUs (Intel Xeon).", "Our DFT code, r²SCAN DFPT Γ-point phonons, permittivity and Born charges with their ground state (52 atoms, 24 k-points, further k-points of its own for the field's response): 1.8 min on 16 vCPUs (AMD EPYC).", "pydefect, finite-size charge corrections, 14 runs: 2 to 7 s each on 4 vCPUs (AMD EPYC), summing to 48 s.", "Its runs, timed or not, include those on the perfect crystal, and any on an element, but not those behind its hull of competing phases."]}}